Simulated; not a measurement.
{"formula": "Cs2KRh(CN)6", "space_group": "P2_1/c", "property": "surface energy and band edges", "of": {"face": "(0 0 1)", "termination": "N, with half a plane of Cs at 0.22 Å and C at 1.10 Å beneath it as cut"}, "method": {"name": "r²SCAN on a slab, with HSE06 for the band edges that are marked so", "program": "dft", "known_error": "In our tests on ten faces, ionisation energies were on average 0.4 eV off in HSE06 and 0.8 in r²SCAN, and up to 1.1 and 1.7 too low (MgO), and seven faces' affinities 0.3 and 0.4 eV off on average, and up to 0.9 and 1.2; the surface energy is untested."}, "notes": ["The band edges are the crystal's own, and leave out the face's states in the gap.", "The cut isn't flat, but goes round some atoms.", "The cut breaks 9.4 Cs–N (3.22 to 3.69 Å) and 3.1 K–N (2.81 Å) bonds per nm², for the two new faces together.", "The slab is bare and stoichiometric. A learned potential (PET-OMat) chose its cut and starting positions, from which r²SCAN relaxed it, with its middle held. A reconstruction may have been missed.", "The remaining notes are on the crystal's structure and ground state.", "The gap in r²SCAN is typically 20 to 30% too narrow, by our tests."], "structure": {"cell": {"a": 7.741, "b": 8.268, "c": 13.523, "beta": 124.19}, "sites": [["Cs", "4e", 0.2225, 0.0741, 0.748], ["K", "2a", 0, 0, 0], ["Rh", "2d", 0.5, 0, 0.5], ["C", "4e", 0.2537, 0.1315, 0.465], ["C", "4e", 0.3265, 0.7018, 0.9548], ["C", "4e", 0.4103, 0.0261, 0.33], ["N", "4e", 0.108, 0.2059, 0.4421], ["N", "4e", 0.2234, 0.6828, 0.4276], ["N", "4e", 0.3594, 0.0451, 0.232]], "relaxed_in": "r²SCAN", "starting_structure": "a calculated one from the Open Quantum Materials Database", "slab": {"atoms": 64, "thickness_A": 22.4, "surface_cell": {"a": 7.74, "b": 8.27, "gamma": 90.0}}}, "values": {"surface_energy_J_per_m2": 0.19, "ionisation_energy_eV": 6.86, "electron_affinity_eV": 1.03, "ionisation_energy_hse06_eV": 7.59, "electron_affinity_hse06_eV": 0.43, "gap_at_face_eV": 5.62, "filled_surface_states_above_valence_top_eV": 0.21, "tensile_surface_stress_averaged_over_directions_N_per_m": 0.0, "outer_atoms_move_out_from_slab_middle_A": {"N": 0.02}}, "ground_state": {"method": "r²SCAN", "program": "dft", "energy_above_hull_meV_per_atom": 1, "magnetic_order": "none"}, "run_times": {"this_property": ["The learned potential PET-OMat, first guess at the structure, which DFT may not use (32 atoms): 9 s on 4 vCPUs (AMD EPYC).", "The learned potential PET-OMat, screening and relaxations of candidate slabs, 3 runs (at most 128 atoms): from 2.6 min (1 face) to 18 min (13 faces) on 16 vCPUs (AMD EPYC), summing to 24 min.", "r²SCAN relaxation in a fixed cell, 6 runs (cell with vacuum): from 59 s (32 atoms, 6 k-points, 5 steps) to 9.3 min (96 atoms, 6 k-points, 5 steps) on 16 vCPUs (AMD EPYC), summing to 32 min.", "r²SCAN single point, 10 runs: from 6 s (32 atoms, 3×3×3 k-mesh) to 2.0 min (96 atoms, 6 k-points, cell with vacuum) on 16 vCPUs (AMD EPYC), summing to 9.1 min.", "r²SCAN single point, 2 runs (32 atoms): 24 s (4 k-points, cell with vacuum) and 33 s (18 k-points) on 4 vCPUs.", "r²SCAN single point with band energies, 3 runs (cell with vacuum): from 4.2 min (64 atoms, 9 k-points, bands at 16 k-points) to 6.1 min (96 atoms, 6 k-points, bands at 17 k-points) on 16 vCPUs (AMD EPYC), summing to 16 min.", "r²SCAN single point with band energies, 2 runs (32 atoms, bands at 1 k-point): 37 s (8 k-points) and 39 s (12 k-points) on 4 vCPUs (Intel Xeon).", "HSE06 single point with band energies (32 atoms, 8 k-points, bands at 2 k-points): 4.3 min on 32 vCPUs (Intel Xeon).", "HSE06 single point, 2 runs (4 k-points, cell with vacuum): 6.5 min (32 atoms) and 41 min (64 atoms) on 16 vCPUs (AMD EPYC).", "HSE06 single point (64 atoms, 4 k-points, cell with vacuum): 31 min on 32 vCPUs (AMD EPYC).", "Together these used 54 vCPU-hours.", "These runs were for 3 cuts of its faces together."]}}